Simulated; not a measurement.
{"formula": "GaAl3O6", "space_group": "R-3", "property": "dielectric response", "method": {"name": "r²SCAN perturbation theory, at 0 K", "program": "dft", "known_error": "In our tests against measurements, in r²SCAN, electronic permittivities of main-group and closed-shell compounds were typically 4% too high (65 crystals), and static ones under 20 were 4% off (85, mostly measured at room temperature)."}, "notes": ["The indices and the reflectance, at normal incidence, hold well below the gap and above the vibrations, and the polarisability is by Clausius and Mossotti's relation. A single permittivity is a mean over directions, and the single index and the reflectance follow from the mean electronic permittivity. The principal indices are listed lowest first, and the birefringence is their spread.", "Tensors have x along a and y in the plane of a and b, and a Born tensor is that of the atom at its site's listed position, with a row for each direction of the field. An element's sites are numbered in the structure's order.", "The listed frequencies are harmonic, at Γ and transverse, with each degenerate set given once. Stability away from Γ wasn't calculated.", "The remaining notes are on the crystal's structure and ground state.", "The gap in r²SCAN is typically 20 to 30% too narrow, by our tests."], "values": {"static_permittivity": 10.9, "electronic_permittivity": 3.28, "ionic_permittivity": 7.64, "refractive_index": 1.81, "principal_refractive_indices": [1.801, 1.814, 1.814], "birefringence": 0.013, "reflectance_below_the_gap": 0.083, "electronic_polarisability_Å3_per_formula_unit": 9.04, "static_permittivity_tensor": [[9.98, 0, 0], [0, 9.98, 0], [0, 0, 12.8]], "electronic_permittivity_tensor": [[3.29, 0, 0], [0, 3.29, 0], [0, 0, 3.24]], "born_charges_e": [{"site": "Ga", "mean": 3.15, "tensor": [[3.17, -0.03, 0], [0.03, 3.17, 0], [0, 0, 3.09]]}, {"site": "Al1", "mean": 3.01, "tensor": [[3.0, 0.09, 0], [-0.09, 3.0, 0], [0, 0, 3.04]]}, {"site": "Al2", "mean": 3.04, "tensor": [[3.01, 0.01, 0], [-0.01, 3.01, 0], [0, 0, 3.09]]}, {"site": "Al3", "mean": 2.99, "tensor": [[3.05, -0.02, 0], [0.02, 3.05, 0], [0, 0, 2.89]]}, {"site": "O1", "mean": -2.02, "tensor": [[-1.98, 0.1, 0.24], [0.12, -2.07, 0.09], [0.34, 0.15, -2.01]]}, {"site": "O2", "mean": -2.04, "tensor": [[-1.98, 0.05, 0.27], [0.07, -2.11, 0.19], [0.35, 0.23, -2.02]]}], "infrared_active_frequencies_cm-1": [198, 226, 303, 367, 374, 394, 430, 455, 517, 529, 547, 552, 575, 616, 645, 673, 684, 819], "permittivity_that_each_adds": [0.01, 0.43, 0.61, 0.25, 1.96, 0.53, 0.75, 0.42, 0.06, 0.0, 0.0, 1.97, 0.54, 0.11, 0.0, 0.0, 0.0, 0.0], "other_optical_frequencies_cm-1": [177, 219, 319, 346, 351, 364, 401, 405, 431, 486, 511, 517, 523, 546, 618, 656, 687, 735, 743, 782], "highest_polar_longitudinal_frequency_cm-1": 857}, "structure": {"cell": {"a": 4.816, "c": 26.233}, "sites": [["Ga", "6c", 0, 0, 0.0722], ["Al", "6c", 0, 0, 0.1751], ["Al", "6c", 0, 0, 0.3246], ["Al", "6c", 0, 0, 0.4272], ["O", "18f", 0.0011, 0.3114, 0.1259], ["O", "18f", 0.0115, 0.7051, 0.3746]], "relaxed_in": "r²SCAN", "starting_structure": "an ordered model of a disordered alloy, made by putting other elements into a structure from the Materials Project or the Crystallography Open Database and relaxing it with the learned potential PET-OMat"}, "ground_state": {"method": "r²SCAN", "program": "dft", "energy_above_hull_meV_per_atom": 13, "magnetic_order": "none"}, "notes_on_the_results": {"notes": ["Of the 7.64 that the ions add to the mean permittivity, 1.97 comes from the vibration at 552 cm⁻¹ (kinetic energy 69% O and 31% Al), 1.96 from that at 374 cm⁻¹ (58% O and 39% Al) and 0.75 from that at 430 cm⁻¹ (77% O and 22% Al). The lowest vibration that adds 0.1 or more is at 226 cm⁻¹ (59% Ga, 25% Al and 16% O), and adds 0.43. The polar vibrations' mean frequency, weighted by what each adds and taken over inverse squares, is 394 cm⁻¹.", "The lowest optical vibration's kinetic energy is 66% Ga, 19% O and 15% Al, and the highest one's 62% O and 38% Al.", "The structure's symmetry forbids piezoelectricity."]}, "run_times": {"this_property": ["r²SCAN DFPT Γ-point phonons, permittivity and Born charges with their ground state (20 atoms, 50 k-points, 50-point k-mesh for the density and further k-points of its own for the field's response): 23 s on 16 vCPUs (AMD EPYC)."]}}